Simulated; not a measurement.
{"formula": "Na2Se", "space_group": "Fm-3m", "property": "lattice thermal conductivity", "of": {"temperature_K": 300}, "method": {"name": "the phonons' Boltzmann equation with three-phonon, four-phonon and isotope scattering, and wave-like tunnelling between branches, on forces from r²SCAN+rVV10", "program": "The DFT code, phono3py 4.13 and FourPhonon 1.3, with our own scripts for the force constants", "known_error": "In our test of r²SCAN near 300 K on 44 crystals that are bonded in three dimensions, it lay typically 13% above single crystals' measured values and 50% above polycrystals', and one in ten was off by a factor of 2."}, "notes": ["The conductivity is a mean over directions, for the perfect lattice as it is at 0 K, whether or not that survives to this temperature.", "The force constants were fitted to the forces in 70 randomly displaced supercells, with Born charges found by perturbation theory with r²SCAN.", "The strongest bonds set the cubic forces' share, which says little of a loosely held atom.", "The carriers' medians are weighted by the heat that each mode carries, and that of the free path needn't be the product of the other two. These medians follow whichever modes still carry the heat, so more scattering can raise them.", "Branches are counted from the lowest at each wavevector.", "The phonons' mesh has 4,913 wavevectors, and a listed mode's share of the heat is that of all its equivalent wavevectors together. The modes nearest Γ also stand for the longer waves that the mesh misses, so their shares, and those of the lowest frequencies, depend on the mesh.", "Tunnelling between branches is in the conductivity, and is left out of the shares of the heat and of the medians.", "Wavevectors q are in the reciprocal axes of the conventional cell.", "The remaining notes are on the crystal's structure and ground state.", "The gap in r²SCAN+rVV10 is typically 20 to 30% too narrow, by our tests."], "caution": "The crystal's structure or ground state is in some doubt; see the notes after the results.", "structure": {"cell": {"a": 6.751}, "sites": [["Na", "8c", 0.25, 0.25, 0.25], ["Se", "4a", 0, 0, 0]], "relaxed_in": "r²SCAN+rVV10", "starting_structure": "a measured one from the Crystallography Open Database"}, "values": {"conductivity_W_per_m_K": 5.5, "isotopically_pure_conductivity_W_per_m_K": 5.6, "conductivity_in_100_nm_grains_W_per_m_K": 4.0, "frequency_below_which_heat_is_carried_in_100_nm_grains_cm-1": {"50%": 82, "90%": 165}, "percent_of_heat_by_the_lowest_three_branches_in_100_nm_grains": 74, "lattice_thermal_diffusivity_mm2_per_s": 3.6, "isochoric_heat_capacity_MJ_per_m3_K": 1.55, "heat_carriers": {"median_free_path_nm": 14, "median_speed_km_per_s": 2.2, "median_lifetime_ps": 6.3, "percent_of_heat_capacity_that_carries_half_the_heat": 4.1}, "frequency_below_which_heat_is_carried_cm-1": {"50%": 65, "90%": 158}, "percent_of_heat_by_frequency_cm-1": {"0 to 20": 10, "20 to 40": 21, "40 to 60": 16, "60 to 80": 15, "80 to 100": 12, "100 to 120": 6, "120 to 140": 4, "140 to 160": 7, "160 to 180": 6, "over 180": 3}, "percent_of_heat_by_branch": {"1": 30, "2": 25, "3": 26, "4": 3, "5": 4, "6": 6, "7 to 9": 5}, "modes_that_carry_the_most_heat": [{"branch": 2, "at": "q = (1/17, 1/17, 1/17)", "equivalent_wavevectors": 8, "frequency_cm-1": 13, "speed_km_per_s": 2.5, "lifetime_ps": 220, "percent_of_heat": 3.9}, {"branch": 1, "at": "q = (1/17, 1/17, 1/17)", "equivalent_wavevectors": 8, "frequency_cm-1": 13, "speed_km_per_s": 2.5, "lifetime_ps": 220, "percent_of_heat": 3.9}, {"branch": 3, "at": "q = (2/17, 0, 0)", "equivalent_wavevectors": 6, "frequency_cm-1": 25, "speed_km_per_s": 4.2, "lifetime_ps": 96, "percent_of_heat": 3.5}, {"branch": 3, "at": "q = (1/17, 1/17, 1/17)", "equivalent_wavevectors": 8, "frequency_cm-1": 21, "speed_km_per_s": 4.2, "lifetime_ps": 52, "percent_of_heat": 2.8}, {"branch": 1, "at": "q = (2/17, 2/17, 0)", "equivalent_wavevectors": 12, "frequency_cm-1": 20, "speed_km_per_s": 2.4, "lifetime_ps": 140, "percent_of_heat": 2.7}, {"branch": 3, "at": "q = (3/17, 1/17, 1/17)", "equivalent_wavevectors": 24, "frequency_cm-1": 41, "speed_km_per_s": 4.1, "lifetime_ps": 20, "percent_of_heat": 2.1}, {"branch": 1, "at": "q = (3/17, 3/17, 1/17)", "equivalent_wavevectors": 24, "frequency_cm-1": 31, "speed_km_per_s": 2.3, "lifetime_ps": 59, "percent_of_heat": 1.7}, {"branch": 3, "at": "q = (2/17, 2/17, 0)", "equivalent_wavevectors": 12, "frequency_cm-1": 35, "speed_km_per_s": 4.1, "lifetime_ps": 22, "percent_of_heat": 1.3}], "heat_capacity_weighted_anharmonic_linewidth_percent_of_frequency": 1.8, "cubic_forces_at_classical_thermal_displacements_percent_of_harmonic": 27, "four_phonon_percent_of_heat_carrying_phonons_scattering": 14, "tunnelling_percent_of_conductivity": 3}, "ground_state": {"method": "r²SCAN+rVV10", "program": "dft", "energy_above_hull_meV_per_atom": 0, "magnetic_order": "none"}, "notes_on_the_results": {"notes": ["The conductivity would be 21% higher without four-phonon scattering, and 2% lower in the relaxation-time approximation.", "Our own correction for the longest sound waves, which phono3py's mesh samples poorly, gives 8% of the conductivity.", "The grains' walls are taken to scatter every phonon. The conductivity in grains includes 0.14 W/(m K) of tunnelling, which was calculated again with the walls' scattering added to the modes' widths.", "By the fitted force constants, the lowest optical mode at Γ is 168 cm⁻¹, with 63% of its kinetic energy on Na and 37% on Se; and the lowest mode of the waves that double the cell, at L, is 69 cm⁻¹, moving the atoms mostly across the wavevector, with 76% of its kinetic energy on Se and 24% on Na. A mode can be low because its atoms are heavy, so these shares needn't show which atom is held most loosely.", "A separate calculation of its harmonic spectrum, by frozen waves, found no imaginary mode at its own wavevectors.", "The remaining notes are on the crystal's structure and ground state.", "Learned potentials relaxed some other structures of this formula and put them higher, and DFT didn't calculate them, so one may still be lower."]}, "run_times": {"this_property": ["Drawing of randomly displaced supercells: 1 s on 4 vCPUs (AMD EPYC).", "r²SCAN+rVV10 single point, 40 runs: from 6 s (30 atoms, 2×2×2 k-mesh) to 19 s (30 atoms, 30 k-points) on 16 vCPUs (AMD EPYC), summing to 6.3 min.", "r²SCAN+rVV10 single point, 34 runs: from 11 s (24 atoms, 2×2×2 k-mesh) to 21 s (21 atoms, 16 k-points) on 4 vCPUs (AMD EPYC), summing to 8.6 min.", "r²SCAN DFPT permittivity and Born charges with their ground state (3 atoms, 6×6×6 k-mesh, further k-points of its own for the field's response): 9 s on 4 vCPUs (AMD EPYC).", "phono3py and FourPhonon, phonon Boltzmann transport with three-phonon scattering and randomly sampled four-phonon processes, after a fit of force constants to given forces (3 atoms, 4,913 three-phonon q-points): 83 s on 16 vCPUs (AMD EPYC).", "Together these used 2.6 vCPU-hours."]}}